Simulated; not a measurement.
{"formula": "Sr3Cu4Sn4", "space_group": "Immm", "property": "electric field gradients and quadrupole couplings", "method": {"name": "r²SCAN", "program": "dft", "known_error": "In our tests on 74 crystals, 83 quadrupole couplings of various elements lay typically 10% from the measured ones, and within 25% four times in five, though small ones can be far off."}, "notes": ["Spin–orbit coupling is left out, which can move the gradients at and beside Sn. In our tests it moved some heavy elements' by next to nothing, and Bi's in Bi₂Se₃ by over half."], "caution": "Some of these results are doubtful; see the notes after them.", "structure": {"cell": {"a": 4.553, "b": 4.585, "c": 26.079}, "sites": [["Sr", "2a", 0, 0, 0], ["Sr", "4j", 0.5, 0, 0.1535], ["Cu", "4i", 0, 0, 0.2494], ["Cu", "4j", 0.5, 0, 0.4002], ["Sn", "4i", 0, 0, 0.4453], ["Sn", "4j", 0.5, 0, 0.3007]], "relaxed_in": "r²SCAN", "starting_structure": "a guess, made by putting other elements into a known structure and scaling its cell"}, "values": {"sites": null}, "ground_state": {"method": "r²SCAN", "program": "dft", "energy_above_hull_meV_per_atom": 46, "magnetic_order": "none"}, "notes_on_the_results": {"notes": ["The gradients are for atoms at rest. Vzz is the tensor's principal value of largest size, in 10²¹ V/m², and η its asymmetry. C_Q is the size of eQVzz/h, for ⁶³Cu, which has spin 3/2 and Q = −220 mb (Stone, IAEA, INDC(NDS)-0833, 2021). A site's number counts its element's sites in the structure's order. None is given as a value, since a gradient at Cu didn't settle.", "The gradient at Cu1 didn't settle, since its Vzz of about +0.10 changes by 0.08 on a coarser mesh of k-points.", "At Cu2, Vzz = +5.14 along b and η = 0.36, so ⁶³Cu has C_Q = 27.4 MHz and its NQR line at 14.0 MHz.", "By Löwdin's projections, Cu2's d orbitals hold 9.77 electrons, and dxy + dx²−y² − (dxz + dyz)/2 − dz² is −0.06, with z along the axis of Vzz. These counts move charge from anions to cations, so they compare only between sites with like neighbours, and to about 0.03 electron. A positive imbalance makes Vzz more positive, but uneven p orbitals, which aren't counted, often outweigh it.", "Vzz at other sites: Sr1 −1.26 (with η = 0.94, so of unsure sign), Sr2 +1.07, Sn1 +9.74 (with η = 0.94, so of unsure sign), Sn2 −2.00.", "At another element's site that isn't called unsure, a coarser mesh of k-points may change the gradient by up to a quarter, or by 0.04 × 10²¹ V/m² where it is small."]}, "run_times": {"this_property": ["r²SCAN single point with electric field gradients (11 atoms, 675 k-points): 18 s on 16 vCPUs (AMD EPYC).", "r²SCAN single point with electric field gradients (11 atoms, 324 k-points): 58 s on 4 vCPUs (Intel Xeon).", "r²SCAN single point (11 atoms, 324 k-points): 76 s on 4 vCPUs (Intel Xeon).", "Together these used 14 vCPU-minutes."]}}